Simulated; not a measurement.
{"formula": "BaPd3P2", "space_group": "C2/m", "property": "relaxed structure and formation energy", "method": {"name": "r²SCAN", "program": "dft", "known_error": "On compounds other than oxides and halides in our tests, it missed measured formation enthalpies by 0.06 eV per atom and volumes by 1.6% on average. Its competing phases and elements may have used any of our builds. Put on one zero, their energies agreed within 0.13 meV per atom in nine of ten, but about one magnetic run in fifty ended in another state."}, "notes": ["The hull is built from a list of measured and predicted phases of these elements, in the same method. Most of those were relaxed by a learned potential and then loosely by DFT, which in a few left the potential's cell as it was.", "In our tests the cohesive energies of 22 transition metals missed by 0.4 eV per atom on average, and a compound carries its elements' errors in proportion.", "The states at the Fermi level are averaged over about 0.1 eV.", "A label such as Pd1 counts that element's sites, in the structure's order.", "The formation energy is relative to bcc Ba, fcc Pd (ferromagnetic in r²SCAN, unlike the real metal; the moments lower that metal by about 10 meV per Pd atom) and black P (measured enthalpies usually start from red P or else from white P, which lies higher).", "Our list of phases has no other structure of this formula, so none was compared."], "structure": {"cell": {"a": 15.552, "b": 4.084, "c": 7.566, "beta": 112.76}, "sites": [["Ba", "4i", 0.1606, 0, 0.0696], ["Pd", "4i", 0.0447, 0, 0.3487], ["Pd", "4i", 0.3158, 0, 0.5634], ["Pd", "4i", 0.4111, 0, 0.3247], ["P", "4i", 0.1767, 0, 0.6437], ["P", "4i", 0.483, 0, 0.8412]], "relaxed_in": "r²SCAN", "before_relaxation": {"source": "a guess, made by putting other elements into a known structure and scaling its cell", "space_group": "C2/m", "cell": {"a": 15.605, "b": 4.159, "c": 7.582, "beta": 114.43}, "sites": [["Ba", "4i", 0.1578, 0, 0.0688], ["Pd", "4i", 0.0453, 0, 0.3525], ["Pd", "4i", 0.3161, 0, 0.5781], ["Pd", "4i", 0.4046, 0, 0.3139], ["P", "4i", 0.1823, 0, 0.6694], ["P", "4i", 0.4829, 0, 0.8404]]}}, "values": {"formation_energy_eV_per_atom": -0.782, "energy_above_hull_meV_per_atom": 49, "cohesive_energy_eV_per_atom": 4.3, "band_gap_eV": 0.0, "states_at_fermi_level_per_eV_per_atom": 0.42, "unenhanced_sommerfeld_coefficient_mJ_per_K2_per_mol_of_atoms": 0.99, "density_g_per_cm3": 7.77, "volume_Å3_per_atom": 18.46, "magnetic_order": "none", "dimensions_of_bonding": 3, "is_polar": false, "nearest_neighbours_Å": {"P–P": 2.25, "Pd–P": 2.38, "Ba–Pd": 3.26}, "neighbours": {"Ba": "8 Pd at 3.26 to 3.62 Å, 7 P (2 at 3.28, 2 at 3.32 and 3 at 3.33 Å) and 4 Ba (2 at 3.91 and 2 at 4.08 Å)", "Pd1": "3 P (1 at 2.38 and 2 at 2.44 Å), 7 Pd at 2.86 to 3.10 Å and 2 Ba at 3.26 and 3.52 Å", "Pd2": "4 P (1 at 2.46, 2 at 2.60 and 1 at 2.64 Å), 5 Pd (1 at 2.74, 2 at 2.79 and 2 at 2.86 Å) and 3 Ba (2 at 3.35 and 1 at 3.58 Å) [PdP₄ tetrahedron, angles 103 to 120°]", "Pd3": "3 P (1 at 2.43 and 2 at 2.52 Å), 6 Pd at 2.74 to 3.07 Å and 3 Ba (2 at 3.43 and 1 at 3.62 Å)", "P1": "6 Pd at 2.38 to 2.60 Å and 3 Ba (2 at 3.32 and 1 at 3.33 Å)", "P2": "1 P at 2.25 Å, 4 Pd (1 at 2.43, 2 at 2.44 and 1 at 2.64 Å) and 4 Ba (2 at 3.28 and 2 at 3.33 Å)"}, "lowest_mixture_of_other_formulas": [{"formula": "BaPd8P4", "space_group": "I4/m", "share_of_atoms": 0.542, "formation_energy_eV_per_atom": -0.676, "structure_is_by_analogy": true}, {"formula": "BaPdP", "space_group": "P2_1/c", "share_of_atoms": 0.25, "formation_energy_eV_per_atom": -1.107, "structure_is_from": "the Materials Project"}, {"formula": "BaPd2P2", "space_group": "P4/mmm", "share_of_atoms": 0.208, "formation_energy_eV_per_atom": -0.903, "structure_is_from": "the Materials Project"}], "energy_above_that_mixture_meV_per_atom": 49}, "notes_on_the_results": {"notes": ["DFT reaches this structure both by itself and after a learned potential has taken the relaxation's first steps. No distortion of lower symmetry was looked for, except any that an order of spins or orbitals brings, so the crystal may be unstable against one.", "Through its 7 P, Ba shares faces with 3 Ba, edges with 4 Ba and 8 Pd, and corners with 18 Pd. Through its 3 P, Pd1 shares edges with 2 Ba and 2 Pd, and corners with 7 Ba and 7 Pd (Pd–P–Pd 72 to 114°). Through its 4 P, Pd2 shares edges with 3 Ba and 5 Pd, and corners with 7 Ba and 8 Pd (Pd–P–Pd 103 to 148°). Through its 3 P, Pd3 shares edges with 3 Ba and 1 Pd, and corners with 4 Ba and 11 Pd (Pd–P–Pd 72 to 148°).", "No lower state came from starting with parallel spins."]}, "run_times": {"relaxation_and_ground_state": ["The learned potential PET-MAD, first guess at the structure, which DFT may not use (12 atoms): 12 s on 4 vCPUs (AMD EPYC).", "r²SCAN single point, 3 runs (12 atoms): from 16 s (160 k-points, light settings) to 21 s (48 k-points, spin-polarised) on 4 vCPUs (AMD EPYC), summing to 57 s.", "r²SCAN single point, 3 runs (12 atoms): from 8 s (160 k-points, spin-polarised, light settings) to 16 s (432 k-points) on 16 vCPUs (AMD EPYC), summing to 35 s.", "r²SCAN relaxation, 2 runs (12 atoms): 10 s (80 k-points, 5 steps) and 18 s (200 k-points, 6 steps) on 16 vCPUs (AMD EPYC).", "r²SCAN single point with band energies (12 atoms, 225 k-points, bands at 282 k-points): 22 s on 16 vCPUs (AMD EPYC).", "Together these used 27 vCPU-minutes."]}}